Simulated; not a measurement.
{"formula": "Fe2Co3Pt4", "space_group": "C2/m", "property": "plasma frequency and Fermi velocity", "method": {"name": "r²SCAN", "program": "The DFT code and BoltzTraP2 26.3.1", "known_error": "In our tests on 28 metals, its plasma frequencies missed the measured ones by 13% in the median and were mostly too high, most of all in the magnets Fe and FeSn, at 1.7 and 2.6 times the measured."}, "notes": ["BoltzTraP2 interpolated the bands from 3588 irreducible k-points. The sums over the Fermi surface are at 300 K, without spin–orbit coupling. The plasma frequency is Drude's, unscreened. All electrons are taken to have one mean free path λ, which isn't calculated. Correlations that make electrons heavier are left out.", "These are the figures of the magnetic order that is given, and can change much with that order.", "The remaining notes are on the crystal's structure and ground state.", "r²SCAN puts the magnetic metals Cr, Fe and Co too low in energy beside many of their compounds, so one that has been made can seem unstable, most of all where that element is among its competing phases.", "r²SCAN can give a metal moments that are too large, or that the real one lacks, and can choose the wrong order."], "structure": {"cell": {"a": 8.406, "b": 3.85, "c": 7.904, "beta": 109.27}, "sites": [["Fe", "4i", 0.3226, 0, 0.7677], ["Co", "2a", 0, 0, 0], ["Co", "4i", 0.3439, 0, 0.4462], ["Pt", "4i", 0.0171, 0, 0.3365], ["Pt", "4i", 0.3369, 0, 0.1121]], "relaxed_in": "r²SCAN", "starting_structure": "a calculated one from the Alexandria database"}, "values": {"plasma_frequency_eV": 5.12, "rms_fermi_velocity_1e5_m_per_s": 4.79, "resistivity_times_mean_free_path_1e-16_ohm_m2": 12.7, "lowest_plasma_frequency_eV": 4.92, "highest_plasma_frequency_eV": 5.5, "resistivity_times_mean_free_path_along_best_axis_1e-16_ohm_m2": 11.2, "resistivity_times_mean_free_path_along_worst_axis_1e-16_ohm_m2": 15.7, "spin_polarisation_of_current_percent": 61}, "ground_state": {"method": "r²SCAN", "program": "dft", "energy_above_hull_meV_per_atom": 48, "magnetic_order": "ferromagnetic"}, "notes_on_the_results": {"notes": ["The plasma frequency is 5.50 eV at 19° from a, 4.93 at 19° from the normal to the ab plane and 4.92 along b, with a root mean square of 5.12.", "The resistivity times λ is 11.2 × 10⁻¹⁶ Ω m² at 15° from a, 12.1 along b and 15.7 at 15° from the normal to the ab plane, with a harmonic mean of 12.7.", "The mean plasma frequency is 4.60 eV for the majority spin and 2.25 eV for the minority spin, which add in squares. In these sums the two spins have 0.11 and 0.48 states per eV and atom, with root-mean-square velocities of 9.96 and 2.33 × 10⁵ m/s. With one relaxation time, the current's spin polarisation is 61%, in favour of the majority spin."]}, "run_times": {"this_property": ["r²SCAN single point with band energies, 19 runs (9 atoms, 756 k-points, spin-polarised): from 32 s (bands at 184 k-points) to 83 s (bands at 330 k-points) on 16 vCPUs (AMD EPYC), summing to 14 min.", "BoltzTraP2, band interpolation and Boltzmann transport, 3 runs (9 atoms, 14 bands): from 42 s (1,320 irreducible k-points) to 49 s (518 irreducible k-points) on 4 vCPUs (AMD EPYC), summing to 2.3 min.", "BoltzTraP2, band interpolation and Boltzmann transport (9 atoms, 14 bands, 3,588 irreducible k-points): 1.8 min on 32 vCPUs (AMD EPYC).", "Together these used 4.8 vCPU-hours."]}}